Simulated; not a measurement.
{"formula": "C5H5BrClN", "space_group": "Pca2_1", "property": "effective masses", "method": {"name": "r²SCAN+rVV10 without spin–orbit coupling or phonons, as the bare bands' conductivity masses, averaged over each edge's carriers at 300 K", "program": "The DFT code and BoltzTraP2 26.3.1"}, "notes": ["A carrier's mass is the harmonic mean over directions.", "The distance to the next band is the least at one k-point, among the states within 0.1 eV of the edge.", "A density-of-states mass gives the effective density of states at 300 K, and can lie under the conductivity mass where a band isn't parabolic.", "The remaining notes are on the crystal's structure and ground state.", "In a crystal of molecules, the gap in r²SCAN+rVV10 was typically 35 to 45% narrower than by G₀W₀ in our tests."], "values": {"electron_mass_mₑ": 5.8, "electron_masses_by_direction_mₑ": {"along c": 3.3, "along b": 6.8, "along a": 14}, "electron_density_of_states_mass_mₑ": 4.8, "effective_density_of_conduction_states_at_300_K_per_cm3": 2.6e+20, "conduction_bottom_at": "Γ", "distance_to_the_next_conduction_band_eV": 0.0, "hole_mass_mₑ": 6.9, "hole_masses_by_direction_mₑ": {"along b": 2.6, "along c": 38, "along a": 45}, "hole_density_of_states_mass_mₑ": 9.3, "effective_density_of_valence_states_at_300_K_per_cm3": 7.2e+20, "valence_top_at": "Γ", "distance_to_the_next_valence_band_eV": 0.0}, "structure": {"cell": {"a": 14.057, "b": 4.343, "c": 10.404}, "sites": [["C", "4a", 0.0663, 0.147, 0], ["C", "4a", 0.1298, 0.9341, 0.0474], ["C", "4a", 0.1308, 0.1052, 0.7931], ["C", "4a", 0.1959, 0.8071, 0.9633], ["C", "4a", 0.1977, 0.8952, 0.835], ["H", "4a", 0.0134, 0.2625, 0.058], ["H", "4a", 0.012, 0.3753, 0.8439], ["H", "4a", 0.126, 0.8705, 0.1479], ["H", "4a", 0.2475, 0.6387, 0.9959], ["H", "4a", 0.2501, 0.7998, 0.7704], ["N", "4a", 0.0674, 0.2238, 0.8752], ["Br", "4a", 0.1233, 0.2335, 0.6207], ["Cl", "4a", 0.0996, 0.3763, 0.3242]], "relaxed_in": "r²SCAN+rVV10", "starting_structure": "a measured one from the Crystallography Open Database"}, "ground_state": {"method": "r²SCAN+rVV10", "program": "dft", "energy_above_hull_meV_per_atom": 249, "magnetic_order": "none"}, "notes_on_the_results": {"notes": ["The remaining notes are on the crystal's structure and ground state.", "Its volume ends 5% smaller than in the measured structure from which it began. The calculation leaves out thermal and zero-point expansion.", "Another structure of this formula, a measured one (COD 1516648) in space group P2_1/m, made of separate Br and C₅H₅NCl groups, lies 20 meV per atom below the crystal."], "on_the_method": {"known_error": "We have no test on crystals of molecules or on bands as narrow as its electrons' and holes', whose masses depend strongly on the functional, and whose real carriers often hop as small polarons."}}, "run_times": {"this_property": ["r²SCAN+rVV10 single point with band energies, 5 runs (52 atoms, 16 k-points): from 18 s (bands at 24 k-points) to 90 s (bands at 320 k-points) on 16 vCPUs (AMD EPYC), summing to 4.4 min.", "BoltzTraP2, band interpolation and Boltzmann transport (52 atoms, 16 bands, 199 irreducible k-points): 4 s on 4 vCPUs (AMD EPYC).", "Together these used 70 vCPU-minutes."]}}